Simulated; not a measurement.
{"formula": "Zn2FeTa2O8", "space_group": "C2/c", "property": "Bader charges", "method": {"name": "r²SCAN+U (U = 2.5 eV on Fe), with Bader's analysis of the density", "program": "our DFT code", "known_error": "In our tests on over 100 crystals, our DFT code's and VASP's mean charges of an element differed by 0.01 e in the median, and by about 0.3 e at most, in perchlorates, where our DFT code's match a calculation with all the electrons."}, "notes": ["Sites are numbered by element in the order of the structure's list, and are given only where an element's atoms differ by 0.05 e or more.", "A Bader charge is not an oxidation state: in a salt it's usually smaller, and in an alloy it also counts how the atoms share the space.", "Our own script averages the atoms' charges, and gives any maximum of the density on a bond between two like atoms of a non-metal or metalloid to those atoms.", "The values leave out spin–orbit coupling.", "The remaining notes are on the crystal's structure and ground state.", "In our tests on oxides, the gap in r²SCAN with a U missed measured ones by 0.5 eV on average, and was about as often too wide as too narrow.", "r²SCAN+U can choose the wrong magnetic order, or give one to a crystal that really has none."], "values": {"mean_charges_e": {"Zn": 1.37, "Fe": 1.55, "Ta": 2.99, "O": -1.28}, "charges_of_unlike_sites_e": {"O1": -1.24, "O2": -1.27, "O3": -1.33, "O4": -1.29}, "mean_basin_volumes_Å3": {"Zn": 9.4, "Fe": 9.6, "Ta": 9.3, "O": 12.6}}, "structure": {"cell": {"a": 19.196, "b": 5.923, "c": 5.203, "beta": 89.15}, "sites": [["Zn", "8f", 0.2204, 0.1527, 0.263], ["Fe", "4e", 0, 0.1481, 0.25], ["Ta", "8f", 0.1162, 0.3406, 0.7666], ["O", "8f", 0.0596, 0.1276, 0.9194], ["O", "8f", 0.0715, 0.3886, 0.4345], ["O", "8f", 0.1808, 0.3979, 0.0629], ["O", "8f", 0.1932, 0.1456, 0.6347]], "relaxed_in": "r²SCAN+U (U = 2.5 eV on Fe)", "starting_structure": "a calculated one from the Materials Project"}, "ground_state": {"method": "r²SCAN+U", "program": "our DFT code", "energy_above_hull_meV_per_atom": 13, "magnetic_order": "antiferromagnetic"}, "run_times": {"this_property": ["Our DFT code, r²SCAN+U single point with Bader charges (26 atoms, 128 k-points, spin-polarised): 75 s on 16 vCPUs (AMD EPYC)."]}}